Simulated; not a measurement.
{"formula": "SrCuSF", "space_group": "P4/nmm", "property": "Seebeck coefficient against doping and temperature", "of": {"carriers": "electrons"}, "method": {"name": "Boltzmann equation at a constant relaxation time, on r²SCAN's bands with spin–orbit coupling", "program": "The DFT code and BoltzTraP2 26.3.1", "known_error": "In our only tests with gaps over 1 eV in r²SCAN, on three oxides and TiCoSb, whose gaps reach 2.2 eV, it fell short of all 14 measured coefficients, typically by a third. Our checks add no k-points between the lines that a note describes, so a value can occasionally be off by several times what they show, above all where many bands cross near an edge, as in a supercell."}, "notes": ["Each mass is that of one parabolic band with as many electrons and the same conductivity or Seebeck coefficient.", "The values without an axis are for grains of all orientations side by side.", "While one sign of carrier conducts, the coefficient depends on how the relaxation time changes with energy, and not on its length. The second set of values has scattering in proportion to the density of states, which in doped crystals missed measurements by more, nearly always falling short, and sometimes had the wrong sign.", "The highest power factor is sought among the dopings of 10¹⁷ to 10²¹ per cm³ that give the coefficient the carriers' own sign, and leave the Fermi level within 0.5 eV of the gap.", "Doping only moves the Fermi level in the static crystal's bands, which is crude at 10²¹ per cm³. Phonon drag and polarons are left out, and whether the crystal can be so doped or so heated isn't calculated.", "The remaining notes are on the crystal's structure and ground state.", "r²SCAN puts Cu's and Ag's filled d levels too high, so such a compound's gap is typically 0.6 to 1.1 eV too narrow, and can close."], "caution": "Some of these results are doubtful; see the notes after them.", "values": {"net_doping_per_cm3": [1e+18, 1e+19, 1e+20, 1e+21], "seebeck_coefficient_microvolt_per_K": {"300 K": [-363, -177, -52, null], "600 K": [-455, -261, -100, null], "900 K": [-511, -316, -141, null]}, "seebeck_coefficient_with_scattering_by_density_of_states_microvolt_per_K": {"300 K": [-315, -134, -26, null], "600 K": [-401, -209, -55, null], "900 K": [-452, -256, -82, null]}, "seebeck_coefficient_by_axis_microvolt_per_K": {"a": {"300 K": [-363, -177, -53, null], "600 K": [-455, -262, -101, null], "900 K": [-514, -318, -145, null]}, "c": {"300 K": [-363, -177, -51, null], "600 K": [-454, -260, -96, null], "900 K": [-505, -309, -129, null]}}, "conductivity_over_relaxation_time_1e18_per_ohm_m_s": {"300 K": [0.075, 0.74, 6.4, null], "600 K": [0.07, 0.69, 6.2, null], "900 K": [0.065, 0.64, 5.8, null]}, "conductivity_over_relaxation_time_by_axis_1e18_per_ohm_m_s": {"a": {"300 K": [0.084, 0.82, 7.2, null], "600 K": [0.078, 0.77, 6.9, null], "900 K": [0.072, 0.71, 6.5, null]}, "c": {"300 K": [0.059, 0.58, 5.0, null], "600 K": [0.055, 0.54, 4.7, null], "900 K": [0.05, 0.49, 4.3, null]}}, "fermi_level_above_the_conduction_band_bottom_eV": {"300 K": [-0.04, 0.03, 0.2, null], "600 K": [-0.14, -0.02, 0.18, null], "900 K": [-0.27, -0.08, 0.16, null]}, "conductivity_mass_in_electron_masses": {"300 K": [0.37, 0.38, 0.44, null], "600 K": [0.4, 0.41, 0.46, null], "900 K": [0.44, 0.44, 0.49, null]}, "seebeck_mass_in_electron_masses": {"300 K": [0.36, 0.36, 0.38, null], "600 K": [0.37, 0.37, 0.39, null], "900 K": [0.38, 0.38, 0.4, null]}, "highest_power_factor_over_relaxation_time_1e10_W_per_m_K2_s": {"300 K": 2.4, "600 K": 6.5, "900 K": 11}, "doping_at_that_power_factor_per_cm3": {"300 K": 2e+19, "600 K": 5e+19, "900 K": 1e+20}, "seebeck_coefficient_at_that_power_factor_microvolt_per_K": {"300 K": -132, "600 K": -141, "900 K": -141}, "gap_of_these_bands_eV": 2.02}, "structure": {"origin_choice": 2, "cell": {"a": 3.935, "c": 8.664}, "sites": [["Sr", "2c", 0.25, 0.25, 0.3308], ["Cu", "2a", 0.75, 0.25, 0], ["S", "2c", 0.25, 0.25, 0.8396], ["F", "2b", 0.75, 0.25, 0.5]], "relaxed_in": "r²SCAN", "starting_structure": "a calculated one from the Materials Project"}, "ground_state": {"method": "r²SCAN", "program": "dft", "energy_above_hull_meV_per_atom": 0, "magnetic_order": "none"}, "notes_on_the_results": {"notes": ["The bands have a gap of 2.02 eV, against a gap of 2.04 eV without spin–orbit coupling.", "Within 0.3 eV of their bottom, the conduction bands have minima at Γ (one valley).", "The sums count the calculated bands' states within 1.2 eV of the band edges, with BoltzTraP2's limit on the Fermi function's argument (fd._FD_XMAX) set to 60. For the second set, our script finds the mean squared velocity at each energy in bins of 0.005 meV, on up to eight randomly shifted k-meshes.", "BoltzTraP2 interpolated the bands from 268 k-points that symmetry leaves distinct, and misses further points near the edges by about 1 meV. The crystal's lattice planes lie up to 8.7 Å apart, so each k-point near a band edge was put on a line of 12 across the zone, at right angles to those planes. As a check, the sums were repeated with lines of half as many, and with a Fourier series that is smoother from one line to the next, each time with other random shifts. That changes the given tables of Seebeck coefficients and conductivities by 1% or less, with a coefficient's size taken as at least 86 μV/K and at most 500.", "A null Seebeck coefficient at one doping is where the Fermi level would lie over 0.5 eV beyond the gap, which wasn't calculated."]}, "run_times": {"this_property": ["r²SCAN+SOC single point with band energies, 3 runs (8 atoms, 64 k-points): from 7 s (bands at 49 k-points) to 13 s (bands at 64 k-points) on 16 vCPUs (AMD EPYC), summing to 29 s.", "r²SCAN+SOC single point with band energies (8 atoms, 64 k-points, bands at 145 k-points): 1.9 min on 4 vCPUs (Intel Xeon).", "BoltzTraP2, band interpolation and Boltzmann transport, 3 runs (8 atoms, 8 bands): from 9 s (268 irreducible k-points) to 14 s (185 irreducible k-points) on 4 vCPUs (AMD EPYC), summing to 33 s.", "BoltzTraP2, band interpolation and search for valleys (8 atoms, 8 bands, 129 irreducible k-points): 2 s on 4 vCPUs (Intel Xeon).", "Together these used 18 vCPU-minutes."]}}